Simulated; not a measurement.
{"formula": "Y2Rh5GeB2", "space_group": "P4/mbm", "property": "Bader charges", "method": {"name": "r²SCAN, with Bader's analysis of the density", "program": "our DFT code", "known_error": "In our tests on over 100 crystals, our DFT code's and VASP's mean charges of an element differed by 0.01 e in the median, and by about 0.3 e at most, in perchlorates, where our DFT code's match a calculation with all the electrons."}, "notes": ["Sites are numbered by element in the order of the structure's list, and are given only where an element's atoms differ by 0.05 e or more.", "A Bader charge is not an oxidation state: in a salt it's usually smaller, and in an alloy it also counts how the atoms share the space.", "Our own script averages the atoms' charges, and gives any maximum of the density on a bond between two like atoms of a non-metal or metalloid to those atoms.", "Electrons between the atoms, as in an electride, count as an atom's unless the density has a maximum there."], "structure": {"cell": {"a": 9.349, "c": 3.236}, "sites": [["Y", "4g", 0.1757, 0.6757, 0], ["Rh", "2c", 0, 0.5, 0.5], ["Rh", "8j", 0.0698, 0.2182, 0.5], ["Ge", "2a", 0, 0, 0], ["B", "4g", 0.3784, 0.8784, 0]], "relaxed_in": "r²SCAN", "starting_structure": "a calculated one from the Alexandria database"}, "values": {"mean_charges_e": {"Y": 1.7, "Rh": -0.6, "Ge": 0.03, "B": -0.23}, "charges_of_unlike_sites_e": {"Rh1": -0.54, "Rh2": -0.61}, "mean_basin_volumes_Å3": {"Y": 12.8, "Rh": 16.8, "Ge": 15.4, "B": 8.2}}, "ground_state": {"method": "r²SCAN", "program": "our DFT code", "energy_above_hull_meV_per_atom": 17, "magnetic_order": "none"}, "run_times": {"this_property": ["Our DFT code, r²SCAN single point with Bader charges (20 atoms, 324 k-points): 39 s on 16 vCPUs (Intel Xeon)."]}}